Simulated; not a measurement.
{"formula": "CuB2O4", "space_group": "I-42d", "property": "relaxed structure and ground state", "method": {"name": "r²SCANh", "program": "dft", "in_general": "The crystal is relaxed with density functional theory in a plane-wave PAW code, using r²SCANh, a hybrid of r²SCAN with a tenth of exact exchange, with spin. DFT starts from a learned potential's guess (PET-MAD or PET-OMat) where that lies near the starting structure, and from the starting structure too where the guess goes far. A few collinear magnetic orders are tried wherever a moment survives, and the relaxation keeps the starting symmetry unless such an order lowers it. All this is at 0 K, for perfectly ordered crystals, without zero-point energy, spin–orbit coupling, a Hubbard U or long-range dispersion forces. Here r²SCAN relaxes each crystal first and searches its magnetic orders. r²SCANh then relaxes it again on a coarser k-mesh, and its energy is corrected to the usual mesh by the change that r²SCAN shows between the two. That leaves an error of about 2 meV per atom in an insulator, and up to 20 in a metal. Where both functionals give a crystal no moments and a gap of over 0.15 eV, and r²SCAN shows that the coarser mesh displaces its structure, that is corrected in the same way."}, "values": {"volume_Å3_per_atom": 8.77, "density_g_per_cm3": 4.03, "formation_energy_eV_per_atom": -2.147, "band_gap_eV": 2.95, "least_direct_gap_eV": 2.96, "magnetic_order": "ferrimagnetic", "net_spin_moment_μB_per_formula_unit": 0.67, "largest_atomic_spin_moment_μB": 0.75}, "structure": {"cell": {"a": 11.457, "c": 5.612}, "sites": [["Cu", "4a", 0, 0, 0], ["Cu", "8d", 0.4183, 0.25, 0.125], ["B", "8d", 0.9996, 0.25, 0.125], ["B", "16e", 0.1478, 0.6851, 0.4472], ["O", "8d", 0.2528, 0.25, 0.125], ["O", "8d", 0.5837, 0.25, 0.125], ["O", "16e", 0.0694, 0.6587, 0.2451], ["O", "16e", 0.0741, 0.188, 0.298]], "relaxed_in": "r²SCANh", "starting_structure": "a measured one from the Crystallography Open Database", "before_relaxation": {"space_group": "I-42d", "cell": {"a": 11.484, "c": 5.62}, "sites": [["Cu", "4a", 0, 0, 0], ["Cu", "8d", 0.4185, 0.25, 0.125], ["B", "8d", 0.9989, 0.25, 0.125], ["B", "16e", 0.1484, 0.6838, 0.4492], ["O", "8d", 0.2528, 0.25, 0.125], ["O", "8d", 0.5827, 0.25, 0.125], ["O", "16e", 0.0708, 0.659, 0.2481], ["O", "16e", 0.0745, 0.189, 0.2956]]}}, "measured": ["Measured at an unlisted temperature: a = 11.484 Å and c = 5.620 Å (Martinez-Ripoll et al., Acta Crystallographica B, 1971; COD 9013890). The relaxed volume is 0.6% smaller. In the measured cell, the relaxed fractional coordinates put every atom within 0.03 Å of its measured place."], "notes_on_the_results": {"notes": ["Relaxed CuB₂O₄: space group I-42d, 42 atoms in the primitive cell, 8.77 Å³ per atom, 4.03 g/cm³", "Neighbours: Cu1 has 4 O at 1.98 Å [CuO₄ square]. Cu2 has 4 O (2 at 1.90 and 2 at 1.97 Å) [CuO₄ square]. B1 and B2 have 4 O at 1.44 to 1.48 Å. O1, O2, O3 and O4 have 2 B at 1.44 to 1.48 Å (114 to 122° apart) and 1 Cu at 1.90 to 1.98 Å. The shortest Cu–Cu distance is 3.68 Å.", "Formation energy: −2.147 eV per atom, from fcc Cu (space group Fm-3m), α-rhombohedral B (space group R-3m) and O₂ molecules.", "Magnetism: undecided, since a doubled cell would be over our limit of 80 atoms, and so no order that alternates from cell to cell was tried. The results here are for the lowest order that was found without doubling the cell, which is ferrimagnetic, with a net moment of 0.67 μB per formula unit (μ₀M = 0.127 T). There too, the lowest states are too close to rank with confidence. That doubt is from r²SCAN's search. Spins are opposed in half of the Cu1–Cu2 pairs at 3.68 Å and in none of the Cu2–Cu2 pairs at 4.49 Å. The moments within atomic spheres, whose radii are about 0.4 of each atom's shortest bond and so grow with it, are Cu1 ±0.74, Cu2 0.75, O1 0.05, O2 0.05, O3 ±0.05, O4 0.06 μB. r²SCAN searched the magnetic orders from 11 collinear starts, and its best with opposed spins was then relaxed in r²SCANh, as were parallel spins. In r²SCANh it lies 1.8 meV per Cu below them. In r²SCAN itself, the best order with opposed spins lies 3.8 meV per Cu below parallel spins.", "r²SCAN had relaxed the crystal to 8.83 Å³ per atom.", "Band gap (r²SCANh): 2.95 eV, indirect, from a point near k = (1, 0, 0.21) to the zone-boundary point k = (0.5, 0.5, 0). Both edges belong to the majority spin. The least direct gap within one spin is 2.96 eV, at a point near k = (1, 0, 0.21). On this structure r²SCAN's gap is 1.45 eV, and its least direct gap within one spin is 1.46 eV. Here k is in the reciprocal axes of the conventional cell."]}, "run_times": {"this_calculation": ["The learned potential PET-MAD, first guess at the structure, which DFT may not use (42 atoms): 10 s on 4 vCPUs (AMD EPYC).", "r²SCAN single point, 8 runs (42 atoms, 24 k-points): from 12 s (light settings) to 32 s (spin-polarised) on 4 vCPUs (Intel Xeon), summing to 3.0 min.", "r²SCAN single point, 11 runs (42 atoms, spin-polarised): from 9 s (24 k-points, light settings) to 62 s (160 k-points) on 16 vCPUs, summing to 4.7 min.", "r²SCAN relaxation (42 atoms, 45 k-points, spin-polarised, 5 steps): 31 s on 16 vCPUs (Intel Xeon).", "r²SCANh single point, 2 runs (42 atoms, 24 k-points, spin-polarised): 79 s to 1.8 min each on 32 vCPUs (AMD EPYC).", "PBEsol+U single point, 4 runs (42 atoms, 3×3×3 k-mesh, spin-polarised): 20 to 32 s each on 4 vCPUs, summing to 1.7 min.", "PBEsol+U search for the lowest filling of the orbitals, 2 runs (42 atoms, 3×3×3 k-mesh, spin-polarised, light settings): 51 s to 2.3 min each on 4 vCPUs (Intel Xeon).", "r²SCANh single point, 2 runs (42 atoms, 24 k-points, spin-polarised): 5.0 to 5.3 min each on 32 vCPUs (Intel Xeon).", "r²SCANh relaxation, 2 runs (42 atoms, 24 k-points, spin-polarised, 5 steps): 1.8 to 4.5 min each on 32 vCPUs.", "r²SCAN single point with band energies, 2 runs (42 atoms, 160 k-points, spin-polarised): 37 s (bands at 37 k-points) and 41 s (bands at 12 k-points) on 16 vCPUs (AMD EPYC).", "r²SCANh single point with band energies (42 atoms, 24 k-points, bands at 3 k-points, spin-polarised): 2.4 min on 16 vCPUs (AMD EPYC).", "Together these used 13 vCPU-hours."]}}